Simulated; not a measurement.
{"material": "amorphous Zr₆₃Al₂₂Si₈Hf₇ oxide", "nominal_atomic_percent": {"Al": 7.61, "Hf": 2.42, "O": 65.4, "Si": 2.77, "Zr": 21.8}, "how_its_cells_were_made": "The learned potential PET-MAD-S 1.6 cooled 6 melts of about 101 atoms (starting temperature 3500 to 4200 K) at 76 to 91 K/ps, with its pressure corrected to DFT's, to 45% of their starting temperature, and then to 300 K in a few ps. VASP, in r²SCAN+rVV10 without spin, then relaxed each glass's atoms and volume at 0 K. Springs kept the hot anions from pairing. So fast a quench leaves more disorder than a real glass has, and the composition may really crystallise or unmix.", "cell": "Number 1 of 6. One cell's values scatter about the glass's.", "atoms_in_the_cell": {"Al": 8, "Hf": 2, "O": 66, "Si": 3, "Zr": 22}, "structure": {"method": "A learned potential's quench, last relaxed in r²SCAN+rVV10 by our DFT code.", "cubic_cell_side_angstrom": 10.698, "positions_angstrom": {"Al": [[10.59, 3.0, 8.4], [3.13, 6.85, 5.82], [10.55, 1.44, 5.78], [2.37, 8.32, 8.6], [4.26, 1.74, 2.01], [6.63, 6.55, 0.36], [3.93, 9.04, 3.6], [8.64, 10.19, 4.39]], "Hf": [[6.82, 7.06, 3.18], [6.42, 1.54, 5.2]], "O": [[8.6, 1.78, 5.28], [0.86, 9.34, 8.32], [9.9, 10.39, 5.76], [2.39, 4.12, 0.64], [4.76, 0.36, 5.65], [4.31, 0.02, 2.87], [8.03, 6.79, 4.79], [1.02, 2.85, 9.7], [3.34, 1.15, 0.47], [6.01, 7.31, 7.06], [10.21, 5.22, 4.85], [8.88, 9.21, 8.12], [4.94, 2.38, 3.96], [5.94, 3.57, 6.04], [5.79, 8.78, 3.5], [2.55, 2.03, 2.76], [8.8, 8.77, 3.29], [1.98, 7.78, 6.82], [6.46, 9.88, 8.28], [2.16, 6.51, 0.57], [5.78, 5.74, 4.39], [8.96, 3.38, 9.02], [7.69, 5.02, 0.18], [4.34, 1.4, 8.51], [1.54, 0.79, 5.96], [6.83, 1.63, 7.24], [3.85, 9.2, 8.1], [5.67, 10.04, 0.05], [4.08, 8.18, 5.23], [0.12, 2.65, 4.56], [3.99, 4.23, 8.82], [8.79, 5.57, 7.02], [2.35, 9.78, 4.3], [0.35, 5.68, 2.54], [3.18, 5.03, 3.28], [6.84, 8.1, 1.21], [4.95, 6.4, 10.44], [2.69, 3.15, 5.19], [8.58, 6.34, 2.23], [6.61, 2.72, 9.94], [4.18, 5.58, 6.44], [7.93, 3.73, 2.88], [8.13, 10.33, 1.03], [5.94, 5.67, 1.86], [0.84, 8.46, 1.87], [10.35, 5.29, 10.35], [10.31, 7.05, 8.45], [0.38, 0.56, 0.72], [10.13, 1.65, 7.45], [8.63, 2.58, 0.8], [0.06, 3.19, 2.16], [1.84, 5.79, 5.28], [7.29, 10.11, 5.74], [9.75, 8.8, 10.39], [0.59, 4.53, 7.82], [4.59, 3.53, 1.5], [7.38, 0.61, 3.53], [6.0, 1.53, 1.59], [7.52, 7.22, 9.59], [8.38, 0.77, 9.41], [2.7, 6.56, 8.78], [2.58, 8.93, 10.41], [9.94, 0.31, 3.25], [6.54, 4.97, 8.22], [10.62, 7.9, 5.34], [3.44, 7.98, 2.19]], "Si": [[10.19, 8.63, 8.84], [2.22, 8.06, 1.09], [8.19, 2.26, 9.97]], "Zr": [[5.51, 2.97, 8.2], [10.05, 9.84, 1.54], [9.89, 6.97, 3.67], [4.35, 4.22, 4.8], [9.21, 2.19, 3.28], [3.8, 5.45, 1.44], [8.66, 5.6, 9.02], [1.13, 9.45, 5.89], [4.74, 6.05, 8.48], [9.55, 4.76, 1.41], [8.38, 0.35, 7.34], [3.07, 1.14, 4.57], [1.55, 2.12, 0.87], [1.67, 5.0, 9.71], [5.48, 9.27, 6.65], [4.11, 10.6, 9.72], [6.34, 10.2, 2.06], [0.17, 6.12, 6.54], [6.88, 5.71, 6.15], [7.55, 9.31, 9.99], [1.2, 4.28, 3.92], [6.59, 3.5, 1.34]]}}, "density": {"method": "The volume that VASP's r²SCAN+rVV10 gave after the learned potential's quench.", "known_error": "It was 4% from the measured density (root mean square) in 45 oxide glasses and dense films.", "g_per_cm3": 5.05}, "thermal_conductivity": {"method": "Calculated by the harmonic theory of Allen and Feldman, in r²SCAN+rVV10 without spin, by our plane-wave PAW DFT code. That relaxed the cell's atoms again at its volume, to 0.003 eV/Å, and found its force constants by perturbation theory, at 500 eV and Γ. They were interpolated to 4×4×4 wavevectors, with the long-ranged forces of the Born charges. A mode's diffusivity sums its couplings to the others by the heat flux, and we gave that sum's delta function a Gaussian's standard deviation of 1.2 meV, which is four spacings of the lower half of the modes. The modes have Bose–Einstein statistics, and the structure is frozen at every temperature. Anharmonicity, the long free paths of sound waves, any electrons' heat and a film's interfaces are left out.", "known_error": "It usually reads low, and it failed its check on films. For about 55 bulk oxide glasses at room temperature, it gave a median 0.8 of the measured value, and 0.65 to 1.1 for eight in ten. About a quarter of those were measured as diffusivities, which we multiplied by our own heat capacities. For 19 oxide and nitride films the median was 0.8 too, but that range was 0.5 to 1.6, and it predicted the changes between one laboratory's films no better than assuming none. In–Zn and In–Ga–Zn oxides read 0.45 to 0.75, and no oxide of Hf or Zr could be checked. Other temperatures are nearly unchecked, and the cold values can be much lower still, as Si₃N₄'s was at 100 K.", "at_300_k_w_per_m_k": 0.977, "along_x_y_and_z_at_300_k_w_per_m_k": [0.947, 0.973, 1.01], "by_temperature_w_per_m_k": {"100 K": 0.444, "150 K": 0.645, "200 K": 0.794, "250 K": 0.901, "300 K": 0.977, "400 K": 1.07, "500 K": 1.13, "600 K": 1.16}}, "dielectric_response": {"method": "Perturbation theory in r²SCAN+rVV10 by our DFT code, on a shifted 2×2×2 mesh, with the ions' part from the harmonic modes at Γ. One soft mode can dominate that part in a cell.", "known_error": "These weren't themselves checked against measurements. In 356 oxide cells both constants were a median 2% above those of a method in VASP, whose static constant erred by about 25% against measured oxides. That one was 1.6 to 1.8 times too high for five of nine films with much La or Zr, and only 0.4 to 0.6 of the four highest measured constants, those of Nb₂O₅, SrTa₂O₆, LaLuO₃ and a bismuth borate.", "electronic_dielectric_constant": 4.1, "static_dielectric_constant": 19.2, "mean_born_charges_e": {"Al": 2.97, "Hf": 4.74, "O": -2.35, "Si": 3.48, "Zr": 5.06}}, "run_times": ["r²SCAN+rVV10 relaxation, perturbation theory with a field and Allen–Feldman sums in our DFT code (101 atoms): 538 s on 16 vCPUs (AMD EPYC)."]}